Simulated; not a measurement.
{"material": "Pd₃P on 6H-SiC(0001)", "family": "contacts to silicon carbide", "design": {"semiconductor": "6H-SiC", "face": "(0001)", "contact": "Pd3P"}, "name": "Pd₃P on 6H-SiC(0001)", "semiconductor": "6H-SiC", "semiconductor_face": "(0001)", "contact": "Pd3P", "contact_structure": "relaxed from COD 1539070", "contact_space_group": "Pnma", "spin": "none, so any magnetic order is left out", "terminating_element": null, "segregated_element": null, "method": "Periodic cells of alternating semiconductor and contact, each with two interfaces and its own orientation of the contact, which takes the strain. The learned potential PET-MAD chose each cell's endings and arrangement. Our DFT code then relaxed all but the semiconductor's middle in r²SCAN (PAW, 480 eV). A barrier joins r²SCAN's Fermi level to the bulk's HSE06 band edges through the electrostatic potential in that middle, with spin–orbit coupling in the valence edge. It is the named face's, and the interface energy is the mean of that face's and the opposite one's. The interface energy is against the bulk semiconductor and the strained contact, whose strain energy is the learned potential's, at the chemical potentials given, which are in the middle of any range that is left free, and against the pure element for any added atoms. That with no reservoir has each cell at the potentials that favour it least, of those that the two crystals allow. A relaxation has settled once its forces are under 0.12 eV/Å and the next step promises under 0.03 eV, or once they are under 0.35 eV/Å and two steps have gained under 0.03 eV.", "check_against_measurements": {"summary": "This method failed its comparison with measurements on such contacts. Against 8 published barriers of cleanly laid or reacted contacts on bare 6H-SiC, it was 0.39 eV off (root mean square), and 0.18 eV too high on average. Seven more, on oxygen-covered 3C-SiC, were 0.71 eV too low. Over all 15, the difference between two contacts was 0.51 eV off, which is worse than the 0.41 eV of predicting none, and had the right sign in only 12 of 23 pairs that differ by 0.2 eV or more. Most compounds, and interface energies, are unchecked. The calculated gaps are 0.11 to 0.14 eV under the measured ones in Hara's thesis (Kyoto University). So these values are this method's, and aren't known to be a real contact's.", "properties": {}}, "notes": ["on this polar face the barrier is rough, as the potential's slope in the semiconductor's middle is followed in a straight line to the face", "every interface is clean and at 0 K; the search lets the outer 3 to 4 Å of each crystal mix, which for a reactive metal can take up most or all of the contact, as that may be only 11 Å thick", "the search is short and can miss the lowest arrangement, and the barriers have no image lowering or band bending", "the k-mesh is shifted to leave out the zone's centre, so states at a band's very edge aren't sampled; a negative barrier means that the Fermi level lies in the band, and its size is rough", "VASP supplied the band edges' small steps from the k-mesh to the true extrema, and the spin–orbit shift", "the search could add or remove outer atoms, so the element that meets the contact needn't be the one that usually ends this face"], "electron_barrier_eV": 1.25, "hole_barrier_eV": 1.66, "hse06_band_gap_eV": 2.91, "interface_energy_J_per_m2": 1.09, "interface_energy_with_no_reservoir_J_per_m2": 1.49, "values_are": "means over the cells", "cells_without_a_result": 0, "barrier_standard_error_eV": 0.19, "barrier_standard_error_is": "from the 0.27 eV by which such a contact's cells usually scatter", "chemical_potentials_against_the_elements_eV": {"Si": -0.36, "C": -0.36, "Pd": -0.35, "P": -1.04}, "cells": [{"contact_face": "(110)", "contact_strains_percent": [2.1, -3.7], "area_angstrom2": 49.2, "formula": "C54P13Pd41Si60", "electron_barrier_eV": 1.25, "hole_barrier_eV": 1.66, "interface_energy_J_per_m2": 1.09, "rough_electron_barrier_at_the_opposite_face_eV": 1.03, "k_mesh": [6, 4, 1], "largest_force_eV_per_angstrom": 0.097, "relaxation_settled": true, "thickest_mixed_layer_angstrom": 0.0, "contact_atoms": 54, "contact_atoms_over_3.6_angstrom_from_the_semiconductors": 39, "structure_from_the_learned_potential": {"lattice_angstrom": [[0.0, 5.329, 0.0], [-9.23, 0.0, 0.0], [-1.045, 2.217, 40.925]], "species": ["P", "Pd", "Pd", "Pd", "Pd", "Pd", "P", "P", "Pd", "Pd", "Pd", "Pd", "Pd", "Pd", "Si", "Si", "Si", "Si", "Si", "Si", "C", "C", "C", "C", "C", "C", "Si", "Si", "Si", "Si", "Si", "Si", "C", "C", "C", "C", "C", "C", "Si", "Si", "Si", "Si", "Si", "Si", "C", "C", "C", "C", "C", "C", "Si", "Si", "Si", "Si", "Si", "Si", "C", "C", "C", "C", "C", "C", "Si", "Si", "Si", "Si", "Si", "Si", "C", "C", "C", "C", "C", "C", "Si", "Si", "Si", "Si", "Si", "Si", "C", "C", "C", "C", "C", "C", "Si", "Si", "Si", "Si", "Si", "Si", "C", "C", "C", "C", "C", "C", "Si", "Si", "Si", "Si", "Si", "Si", "C", "C", "C", "C", "C", "C", "Si", "Si", "Si", "Si", "Si", "Si", "C", "C", "C", "C", "C", "C", "Si", "Si", "Si", "Si", "Si", "Si", "Pd", "P", "Pd", "Pd", "Pd", "Pd", "P", "Pd", "Pd", "P", "Pd", "Pd", "Pd", "Pd", "P", "Pd", "Pd", "P", "Pd", "Pd", "Pd", "Pd", "P", "Pd", "Pd", "P", "Pd", "Pd", "Pd", "Pd", "P", "Pd", "Pd", "P", "Pd", "Pd", "Pd", "Pd", "P", "Pd"], "cartesian_positions_angstrom": [[-2.456, 1.489, -16.719], [-7.213, 0.595, -16.261], [-1.47, 4.589, -16.127], [-5.911, 3.185, -16.165], [-4.283, 0.168, -16.069], [-0.332, 1.918, -15.804], [-8.357, 3.944, -15.767], [-3.497, 3.241, -15.738], [-7.457, 2.79, -13.816], [-4.631, 2.304, -13.783], [-9.174, 5.047, -13.772], [-6.391, 0.109, -13.716], [-2.773, 0.194, -13.695], [-1.886, 2.88, -13.722], [-0.013, 3.237, -12.264], [-5.884, 3.66, -12.26], [-1.236, 1.081, -12.245], [-7.95, 1.055, -12.247], [-4.61, 0.555, -12.24], [-3.408, 3.723, -12.219], [-1.526, 0.897, -10.389], [-9.23, 3.549, -10.396], [-6.15, 3.55, -10.391], [-7.695, 0.893, -10.386], [-4.616, 0.874, -10.382], [-3.09, 3.553, -10.373], [-1.539, 4.443, -9.781], [-7.693, 4.44, -9.78], [-3.076, 1.771, -9.772], [-6.152, 1.773, -9.772], [-9.228, 1.78, -9.724], [-4.621, 4.437, -9.715], [-7.693, 4.44, -7.889], [-1.539, 4.44, -7.89], [-3.077, 1.774, -7.884], [-6.154, 1.775, -7.884], [0.001, 1.778, -7.855], [-4.618, 4.438, -7.849], [-0.001, -0.004, -7.236], [-1.542, 2.666, -7.235], [-3.074, -0.0, -7.234], [-7.689, 2.666, -7.234], [-4.616, 2.658, -7.231], [-6.159, 0.001, -7.232], [-6.157, 5.33, -5.345], [-7.691, 2.666, -5.346], [-3.076, 5.329, -5.346], [-4.616, 2.661, -5.345], [-0.001, -0.003, -5.348], [-1.541, 2.665, -5.347], [-7.693, 4.44, -4.716], [-0.001, 1.776, -4.719], [-4.616, 4.44, -4.718], [-6.154, 1.776, -4.715], [-1.539, 4.44, -4.716], [-3.077, 1.776, -4.716], [-7.692, 4.441, -2.831], [0.0, 1.776, -2.831], [-4.615, 4.441, -2.831], [-6.153, 1.776, -2.831], [-1.538, 4.441, -2.831], [-3.077, 1.776, -2.831], [0.0, 3.553, -2.204], [-1.538, 0.888, -2.204], [-6.153, 3.553, -2.204], [-7.692, 0.888, -2.204], [-3.077, 3.553, -2.204], [-4.615, 0.888, -2.204], [0.0, 3.553, -0.317], [-1.538, 0.888, -0.317], [-6.153, 3.553, -0.317], [-7.692, 0.888, -0.317], [-3.077, 3.553, -0.317], [-4.615, 0.888, -0.317], [-6.153, 5.329, 0.314], [-7.692, 2.664, 0.314], [-3.077, 5.329, 0.314], [-4.615, 2.664, 0.314], [0.0, 0.0, 0.314], [-1.538, 2.664, 0.314], [-6.153, 5.329, 2.206], [-7.692, 2.664, 2.206], [-3.077, 5.329, 2.206], [-4.615, 2.664, 2.206], [0.0, 0.0, 2.206], [-1.538, 2.664, 2.206], [0.0, 3.553, 2.831], [-1.538, 0.888, 2.831], [-6.153, 3.553, 2.831], [-7.692, 0.888, 2.831], [-3.077, 3.553, 2.831], [-4.615, 0.888, 2.831], [0.002, 3.55, 4.725], [-1.536, 0.888, 4.722], [-6.157, 3.555, 4.722], [-7.693, 0.886, 4.722], [-3.075, 3.557, 4.72], [-4.616, 0.894, 4.717], [-7.694, 4.442, 5.357], [0.004, 1.772, 5.354], [-4.618, 4.446, 5.338], [-6.158, 1.778, 5.345], [-1.533, 4.441, 5.347], [-3.076, 1.779, 5.339], [-4.62, 4.45, 7.223], [-3.077, 1.778, 7.226], [-6.161, 1.784, 7.234], [-1.53, 4.435, 7.242], [-9.222, 1.765, 7.253], [-7.694, 4.445, 7.257], [-3.075, 5.325, 7.839], [-4.623, 2.675, 7.841], [-1.531, 2.653, 7.846], [-6.152, 0.012, 7.87], [-7.692, 2.671, 7.885], [-9.231, 5.322, 7.902], [-4.63, 2.687, 9.725], [-3.072, 5.321, 9.732], [-1.534, 2.623, 9.747], [-6.144, 0.027, 9.771], [-7.695, 2.686, 9.791], [-0.016, 5.308, 9.849], [-3.117, 1.773, 10.317], [-1.578, 4.392, 10.383], [-4.61, 4.449, 10.397], [-6.152, 1.806, 10.43], [-9.212, 1.775, 10.455], [-7.661, 4.466, 10.46], [-2.031, 3.237, 12.438], [-3.779, 1.334, 12.488], [-4.474, 4.47, 12.762], [-8.809, 1.806, 12.767], [-5.997, 1.998, 12.771], [-7.274, 4.71, 12.782], [-0.081, 4.038, 13.438], [-1.914, 0.395, 13.604], [-3.853, 2.124, 14.69], [-5.606, 3.676, 14.744], [-7.739, 2.974, 15.185], [-1.316, 3.214, 15.259], [-6.193, 0.512, 15.284], [-8.986, 0.307, 15.324], [-1.866, 1.039, 15.87], [-3.675, 4.77, 15.925], [-5.642, 3.053, 17.014], [-7.369, 1.398, 17.067], [-3.143, 1.924, 17.557], [-0.275, 2.053, 17.589], [-1.562, 4.742, 17.703], [-7.948, 4.559, 17.716], [-3.704, 4.095, 18.203], [-5.458, 0.383, 18.28], [-7.4, 2.067, 19.363], [-9.166, 3.666, 19.436], [-4.896, 3.199, 19.967], [-2.066, 3.0, 19.934], [-3.354, 0.363, 20.056], [-0.499, 0.51, 20.06], [-5.484, 1.015, 20.572], [-7.215, 4.725, 20.652], [0.026, 3.06, 21.736], [-1.726, 1.426, 21.789], [-6.65, 1.898, 22.344], [-3.813, 2.087, 22.344], [-5.164, 4.723, 22.548], [-2.339, 4.575, 22.403], [-7.359, 4.029, 22.902], [-9.052, 0.434, 22.905]]}, "structure_relaxed_in_r2scan": {"lattice_angstrom": [[0.0, 5.329, 0.0], [-9.23, 0.0, 0.0], [-1.03, 2.11, 40.909]], "species": ["P", "Pd", "Pd", "Pd", "Pd", "Pd", "P", "P", "Pd", "Pd", "Pd", "Pd", "Pd", "Pd", "Si", "Si", "Si", "Si", "Si", "Si", "C", "C", "C", "C", "C", "C", "Si", "Si", "Si", "Si", "Si", "Si", "C", "C", "C", "C", "C", "C", "Si", "Si", "Si", "Si", "Si", "Si", "C", "C", "C", "C", "C", "C", "Si", "Si", "Si", "Si", "Si", "Si", "C", "C", "C", "C", "C", "C", "Si", "Si", "Si", "Si", "Si", "Si", "C", "C", "C", "C", "C", "C", "Si", "Si", "Si", "Si", "Si", "Si", "C", "C", "C", "C", "C", "C", "Si", "Si", "Si", "Si", "Si", "Si", "C", "C", "C", "C", "C", "C", "Si", "Si", "Si", "Si", "Si", "Si", "C", "C", "C", "C", "C", "C", "Si", "Si", "Si", "Si", "Si", "Si", "C", "C", "C", "C", "C", "C", "Si", "Si", "Si", "Si", "Si", "Si", "Pd", "P", "Pd", "Pd", "Pd", "Pd", "P", "Pd", "Pd", "P", "Pd", "Pd", "Pd", "Pd", "P", "Pd", "Pd", "P", "Pd", "Pd", "Pd", "Pd", "P", "Pd", "Pd", "P", "Pd", "Pd", "Pd", "Pd", "P", "Pd", "Pd", "P", "Pd", "Pd", "Pd", "Pd", "P", "Pd"], "cartesian_positions_angstrom": [[-2.415, 1.502, -16.65], [-7.165, 0.62, -16.319], [-1.41, 4.598, -16.168], [-5.937, 3.221, -16.138], [-4.253, 0.144, -16.077], [-0.28, 1.947, -15.759], [-8.316, 3.993, -15.73], [-3.522, 3.249, -15.749], [-7.451, 2.785, -13.785], [-4.644, 2.282, -13.789], [-9.19, 5.044, -13.757], [-6.425, 0.122, -13.736], [-2.757, 0.191, -13.706], [-1.891, 2.876, -13.729], [-0.017, 3.219, -12.249], [-5.876, 3.684, -12.257], [-1.243, 1.088, -12.239], [-7.962, 1.051, -12.237], [-4.614, 0.529, -12.254], [-3.411, 3.709, -12.221], [-1.529, 0.896, -10.381], [-9.234, 3.545, -10.385], [-6.15, 3.55, -10.386], [-7.702, 0.89, -10.379], [-4.619, 0.864, -10.387], [-3.093, 3.55, -10.371], [-1.542, 4.44, -9.785], [-7.694, 4.437, -9.783], [-3.081, 1.769, -9.782], [-6.154, 1.77, -9.782], [-9.232, 1.778, -9.717], [-4.623, 4.433, -9.714], [-7.694, 4.437, -7.883], [-1.542, 4.437, -7.884], [-3.08, 1.771, -7.882], [-6.156, 1.772, -7.882], [-0.001, 1.774, -7.847], [-4.619, 4.435, -7.844], [-0.003, -0.008, -7.24], [-1.545, 2.664, -7.24], [-3.076, -0.001, -7.239], [-7.689, 2.664, -7.239], [-4.618, 2.655, -7.238], [-6.16, -0.001, -7.238], [-6.158, 5.33, -5.344], [-7.689, 2.666, -5.344], [-3.075, 5.33, -5.345], [-4.616, 2.66, -5.344], [-0.001, -0.004, -5.346], [-1.542, 2.666, -5.345], [-7.693, 4.441, -4.718], [-0.001, 1.776, -4.723], [-4.616, 4.44, -4.722], [-6.154, 1.775, -4.718], [-1.539, 4.441, -4.718], [-3.077, 1.776, -4.718], [-7.692, 4.441, -2.831], [0.0, 1.776, -2.831], [-4.615, 4.441, -2.831], [-6.153, 1.776, -2.831], [-1.538, 4.441, -2.831], [-3.077, 1.776, -2.831], [0.0, 3.553, -2.204], [-1.538, 0.888, -2.204], [-6.153, 3.553, -2.204], [-7.692, 0.888, -2.204], [-3.077, 3.553, -2.204], [-4.615, 0.888, -2.204], [0.0, 3.553, -0.317], [-1.538, 0.888, -0.317], [-6.153, 3.553, -0.317], [-7.692, 0.888, -0.317], [-3.077, 3.553, -0.317], [-4.615, 0.888, -0.317], [-6.153, 5.329, 0.314], [-7.692, 2.664, 0.314], [-3.077, 5.329, 0.314], [-4.615, 2.664, 0.314], [0.0, 0.0, 0.314], [-1.538, 2.664, 0.314], [-6.153, 5.329, 2.206], [-7.692, 2.664, 2.206], [-3.077, 5.329, 2.206], [-4.615, 2.664, 2.206], [0.0, 0.0, 2.206], [-1.538, 2.664, 2.206], [0.0, 3.553, 2.831], [-1.538, 0.888, 2.831], [-6.153, 3.553, 2.831], [-7.692, 0.888, 2.831], [-3.077, 3.553, 2.831], [-4.615, 0.888, 2.831], [0.002, 3.549, 4.722], [-1.537, 0.887, 4.719], [-6.159, 3.553, 4.719], [-7.694, 0.886, 4.719], [-3.078, 3.556, 4.716], [-4.621, 0.892, 4.714], [-7.695, 4.442, 5.36], [0.002, 1.771, 5.356], [-4.621, 4.445, 5.34], [-6.162, 1.777, 5.351], [-1.535, 4.438, 5.347], [-3.08, 1.778, 5.338], [-4.625, 4.446, 7.217], [-3.088, 1.776, 7.217], [-6.17, 1.78, 7.236], [-1.538, 4.432, 7.234], [-9.23, 1.766, 7.252], [-7.7, 4.447, 7.255], [-3.083, 5.321, 7.837], [-4.634, 2.673, 7.848], [-1.546, 2.65, 7.848], [-6.155, 0.007, 7.884], [-7.7, 2.674, 7.899], [-9.24, 5.322, 7.907], [-4.644, 2.676, 9.721], [-3.083, 5.311, 9.715], [-1.552, 2.624, 9.751], [-6.143, 0.019, 9.778], [-7.708, 2.69, 9.801], [-0.021, 5.313, 9.841], [-3.14, 1.749, 10.293], [-1.583, 4.406, 10.375], [-4.611, 4.432, 10.415], [-6.167, 1.8, 10.459], [-9.229, 1.779, 10.47], [-7.669, 4.475, 10.476], [-1.971, 3.229, 12.411], [-3.769, 1.344, 12.468], [-4.425, 4.462, 12.787], [-8.8, 1.784, 12.781], [-5.993, 2.034, 12.81], [-7.245, 4.77, 12.795], [-0.036, 4.039, 13.411], [-1.898, 0.377, 13.588], [-3.826, 2.148, 14.676], [-5.593, 3.711, 14.74], [-7.724, 2.95, 15.159], [-1.31, 3.266, 15.246], [-6.178, 0.524, 15.32], [-8.988, 0.296, 15.354], [-1.861, 1.095, 15.836], [-3.666, 4.793, 15.933], [-5.626, 3.012, 16.99], [-7.392, 1.383, 17.076], [-3.148, 1.9, 17.56], [-0.277, 2.133, 17.562], [-1.559, 4.804, 17.712], [-7.923, 4.549, 17.725], [-3.682, 4.067, 18.196], [-5.446, 0.346, 18.29], [-7.378, 2.103, 19.337], [-9.178, 3.708, 19.459], [-4.897, 3.208, 19.95], [-2.073, 2.993, 19.922], [-3.322, 0.339, 20.066], [-0.454, 0.565, 20.03], [-5.451, 1.022, 20.565], [-7.21, 4.733, 20.639], [0.022, 3.02, 21.727], [-1.738, 1.39, 21.765], [-6.67, 1.899, 22.29], [-3.813, 2.138, 22.319], [-5.151, 4.795, 22.55], [-2.326, 4.561, 22.434], [-7.329, 4.028, 22.873], [-9.072, 0.394, 22.914]]}}, {"contact_face": "(010)", "contact_strains_percent": [2.3, 2.1], "area_angstrom2": 32.8, "formula": "C36P8Pd24Si40", "electron_barrier_eV": 1.25, "hole_barrier_eV": 1.66, "interface_energy_J_per_m2": 1.09, "rough_electron_barrier_at_the_opposite_face_eV": 0.92, "k_mesh": [6, 4, 1], "largest_force_eV_per_angstrom": 0.116, "relaxation_settled": true, "thickest_mixed_layer_angstrom": 0.0, "contact_atoms": 32, "contact_atoms_over_3.6_angstrom_from_the_semiconductors": 24, "structure_from_the_learned_potential": {"lattice_angstrom": [[0.0, 5.329, 0.0], [-6.153, 0.0, 0.0], [0.378, -0.81, 39.461]], "species": ["Pd", "Pd", "P", "P", "Pd", "Pd", "Pd", "Pd", "Si", "Si", "Si", "Si", "C", "C", "C", "C", "Si", "Si", "Si", "Si", "C", "C", "C", "C", "Si", "Si", "Si", "Si", "C", "C", "C", "C", "Si", "Si", "Si", "Si", "C", "C", "C", "C", "Si", "Si", "Si", "Si", "C", "C", "C", "C", "Si", "Si", "Si", "Si", "C", "C", "C", "C", "Si", "Si", "Si", "Si", "C", "C", "C", "C", "Si", "Si", "Si", "Si", "C", "C", "C", "C", "Si", "Si", "Si", "Si", "C", "C", "C", "C", "Si", "Si", "Si", "Si", "P", "P", "Pd", "Pd", "Pd", "Pd", "Pd", "Pd", "Pd", "P", "Pd", "P", "Pd", "Pd", "Pd", "Pd", "Pd", "P", "P", "Pd", "Pd", "Pd", "Pd", "Pd"], "cartesian_positions_angstrom": [[-1.259, 4.732, -15.918], [-4.332, 0.716, -15.903], [-3.401, 3.876, -15.838], [-0.305, 1.554, -15.807], [-4.76, 2.806, -13.989], [-1.409, 2.69, -13.927], [-3.065, 4.978, -13.654], [-6.108, 0.276, -13.579], [-0.022, 3.695, -12.321], [-4.349, 1.044, -12.242], [-1.768, 0.988, -12.233], [-3.086, 3.154, -12.2], [-6.158, 3.557, -10.445], [-4.601, 0.894, -10.372], [-1.548, 0.893, -10.366], [-3.078, 3.534, -10.359], [-6.151, 1.778, -9.781], [-4.614, 4.442, -9.776], [-1.545, 4.439, -9.769], [-3.078, 1.771, -9.695], [-6.154, 1.783, -7.892], [-1.537, 4.438, -7.885], [-4.62, 4.438, -7.888], [-3.077, 1.773, -7.836], [-6.154, 0.003, -7.244], [-4.62, 2.666, -7.23], [-3.079, 5.321, -7.229], [-1.534, 2.665, -7.228], [-3.078, 5.324, -5.345], [-4.619, 2.666, -5.345], [-0.002, 0.002, -5.354], [-1.536, 2.665, -5.344], [-4.618, 4.441, -4.716], [-0.0, 1.776, -4.715], [-1.538, 4.44, -4.716], [-3.077, 1.776, -4.718], [-4.615, 4.441, -2.831], [0.0, 1.776, -2.831], [-1.538, 4.441, -2.831], [-3.077, 1.776, -2.831], [0.0, 3.553, -2.204], [-1.538, 0.888, -2.204], [-3.077, 3.553, -2.204], [-4.615, 0.888, -2.204], [0.0, 3.553, -0.317], [-1.538, 0.888, -0.317], [-3.077, 3.553, -0.317], [-4.615, 0.888, -0.317], [-3.077, 5.329, 0.314], [-4.615, 2.664, 0.314], [0.0, 0.0, 0.314], [-1.538, 2.664, 0.314], [-3.077, 5.329, 2.206], [-4.615, 2.664, 2.206], [0.0, 0.0, 2.206], [-1.538, 2.664, 2.206], [0.0, 3.553, 2.831], [-1.538, 0.888, 2.831], [-3.077, 3.553, 2.831], [-4.615, 0.888, 2.831], [-0.0, 3.553, 4.722], [-1.538, 0.887, 4.721], [-3.075, 3.554, 4.723], [-4.616, 0.892, 4.723], [-4.615, 4.444, 5.34], [-0.006, 1.777, 5.347], [-1.536, 4.44, 5.35], [-3.074, 1.777, 5.344], [-4.613, 4.444, 7.229], [-3.071, 1.776, 7.236], [-0.012, 1.777, 7.244], [-1.532, 4.442, 7.252], [-4.616, 2.66, 7.836], [-3.076, 5.329, 7.856], [-6.144, 5.332, 7.869], [-1.546, 2.671, 7.889], [-4.624, 2.653, 9.703], [-3.082, 5.326, 9.756], [-6.125, 5.336, 9.79], [-1.564, 2.689, 9.834], [-4.595, 4.395, 10.365], [-6.144, 1.8, 10.401], [-3.121, 1.766, 10.415], [-1.532, 4.506, 10.412], [-1.545, 0.1, 12.562], [-4.568, 3.693, 12.576], [-0.198, 2.102, 12.694], [-3.474, 1.516, 12.719], [-5.901, 4.937, 13.993], [-2.797, 4.112, 14.006], [-1.787, 1.438, 15.04], [-4.885, 2.37, 15.088], [-4.019, 5.191, 16.295], [-3.063, 3.005, 16.385], [-0.938, 3.942, 16.32], [0.006, 0.794, 16.378], [-4.87, 2.385, 17.818], [-1.8, 1.42, 17.79], [-2.758, 4.094, 18.616], [-5.826, 5.056, 18.616], [-0.566, 2.511, 20.146], [-4.594, 3.46, 19.993], [-1.505, 0.344, 19.991], [-3.616, 1.304, 20.153], [-5.839, 5.093, 21.34], [-2.772, 4.057, 21.342], [-4.9, 2.421, 22.451], [-1.809, 1.388, 22.494]]}, "structure_relaxed_in_r2scan": {"lattice_angstrom": [[0.0, 5.329, 0.0], [-6.153, 0.0, 0.0], [0.376, -0.825, 39.454]], "species": ["Pd", "Pd", "P", "P", "Pd", "Pd", "Pd", "Pd", "Si", "Si", "Si", "Si", "C", "C", "C", "C", "Si", "Si", "Si", "Si", "C", "C", "C", "C", "Si", "Si", "Si", "Si", "C", "C", "C", "C", "Si", "Si", "Si", "Si", "C", "C", "C", "C", "Si", "Si", "Si", "Si", "C", "C", "C", "C", "Si", "Si", "Si", "Si", "C", "C", "C", "C", "Si", "Si", "Si", "Si", "C", "C", "C", "C", "Si", "Si", "Si", "Si", "C", "C", "C", "C", "Si", "Si", "Si", "Si", "C", "C", "C", "C", "Si", "Si", "Si", "Si", "P", "P", "Pd", "Pd", "Pd", "Pd", "Pd", "Pd", "Pd", "P", "Pd", "P", "Pd", "Pd", "Pd", "Pd", "Pd", "P", "P", "Pd", "Pd", "Pd", "Pd", "Pd"], "cartesian_positions_angstrom": [[-1.299, 4.798, -15.924], [-4.335, 0.702, -15.913], [-3.402, 3.881, -15.827], [-0.294, 1.557, -15.836], [-4.738, 2.787, -13.962], [-1.42, 2.677, -13.966], [-3.064, 4.978, -13.649], [-6.109, 0.291, -13.576], [-0.042, 3.684, -12.342], [-4.341, 1.038, -12.237], [-1.78, 0.994, -12.225], [-3.056, 3.155, -12.203], [-6.161, 3.549, -10.451], [-4.596, 0.892, -10.366], [-1.551, 0.887, -10.358], [-3.078, 3.527, -10.354], [-6.151, 1.771, -9.788], [-4.616, 4.439, -9.786], [-1.543, 4.436, -9.773], [-3.076, 1.77, -9.696], [-6.152, 1.783, -7.887], [-1.536, 4.437, -7.879], [-4.62, 4.438, -7.886], [-3.076, 1.774, -7.831], [-6.153, 0.004, -7.25], [-4.62, 2.667, -7.236], [-3.078, 5.321, -7.238], [-1.533, 2.666, -7.234], [-3.077, 5.326, -5.344], [-4.618, 2.668, -5.343], [0.0, 0.004, -5.351], [-1.535, 2.667, -5.342], [-4.617, 4.442, -4.719], [0.0, 1.777, -4.718], [-1.537, 4.442, -4.719], [-3.077, 1.777, -4.722], [-4.615, 4.441, -2.831], [0.0, 1.776, -2.831], [-1.538, 4.441, -2.831], [-3.077, 1.776, -2.831], [0.0, 3.553, -2.204], [-1.538, 0.888, -2.204], [-3.077, 3.553, -2.204], [-4.615, 0.888, -2.204], [0.0, 3.553, -0.317], [-1.538, 0.888, -0.317], [-3.077, 3.553, -0.317], [-4.615, 0.888, -0.317], [-3.077, 5.329, 0.314], [-4.615, 2.664, 0.314], [0.0, 0.0, 0.314], [-1.538, 2.664, 0.314], [-3.077, 5.329, 2.206], [-4.615, 2.664, 2.206], [0.0, 0.0, 2.206], [-1.538, 2.664, 2.206], [0.0, 3.553, 2.831], [-1.538, 0.888, 2.831], [-3.077, 3.553, 2.831], [-4.615, 0.888, 2.831], [0.001, 3.553, 4.715], [-1.538, 0.887, 4.713], [-3.073, 3.554, 4.716], [-4.616, 0.893, 4.716], [-4.613, 4.445, 5.34], [-0.006, 1.778, 5.349], [-1.535, 4.442, 5.35], [-3.072, 1.778, 5.346], [-4.611, 4.444, 7.216], [-3.07, 1.778, 7.23], [-0.011, 1.779, 7.236], [-1.531, 4.446, 7.24], [-4.616, 2.664, 7.84], [-3.076, 5.33, 7.861], [-6.139, 5.332, 7.874], [-1.544, 2.678, 7.894], [-4.62, 2.654, 9.695], [-3.077, 5.327, 9.752], [-6.12, 5.334, 9.778], [-1.554, 2.69, 9.824], [-4.591, 4.392, 10.368], [-6.137, 1.794, 10.418], [-3.113, 1.769, 10.42], [-1.524, 4.501, 10.41], [-1.552, 0.086, 12.551], [-4.586, 3.667, 12.561], [-0.177, 2.025, 12.728], [-3.423, 1.586, 12.731], [-5.94, 4.83, 14.002], [-2.843, 4.199, 14.011], [-1.803, 1.451, 15.08], [-4.895, 2.36, 15.118], [-4.052, 5.195, 16.308], [-3.092, 3.017, 16.392], [-0.97, 3.931, 16.349], [-0.023, 0.769, 16.382], [-4.841, 2.327, 17.849], [-1.775, 1.481, 17.827], [-2.799, 4.142, 18.596], [-5.861, 5.022, 18.598], [-0.535, 2.501, 20.178], [-4.582, 3.464, 20.0], [-1.5, 0.352, 19.997], [-3.594, 1.324, 20.194], [-5.811, 5.092, 21.317], [-2.749, 4.064, 21.322], [-4.915, 2.424, 22.502], [-1.811, 1.406, 22.517]]}}], "notes_on_the_results": {"notes": ["the search could add or remove atoms at the chemical potentials given, as if from a reservoir, and the interface energy includes what that gained; had the two crystals been their only source, with pure elements left over, the same cells would give 1.49 J/m², or less if those elements reacted in turn"]}, "run_times": ["structure search with the learned potential PET-MAD, 2 runs (108 to 168 atoms): 678 to 721 s each on 16 vCPUs (AMD EPYC).", "r²SCAN relaxation in our DFT code, 2 runs (108 to 168 atoms): 113 to 222 s each on 16 vCPUs (Intel Xeon).", "r²SCAN single point in our DFT code (168 atoms): 1,299 s on 16 vCPUs (Intel Xeon).", "r²SCAN single point in our DFT code (108 atoms): 106 s on 16 vCPUs (Intel Xeon)."]}